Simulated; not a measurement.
{"formula": "La3PuO7", "space_group": "Cmcm", "property": "band gap", "method": {"name": "HSE06, without phonons or spin–orbit coupling", "program": "dft", "known_error": "We have no test on such magnets, and in our tests on four magnetic dioxides of actinides HSE06 missed the measured gap by 0.3 eV on average."}, "notes": ["Whether the gap is direct is judged in the zone of the magnetic cell, which is twice as large as the crystal's primitive cell and folds its bands.", "Spin–orbit coupling, which is left out, splits a partly filled f shell, and may change this gap markedly.", "The remaining notes are on the crystal's structure and ground state.", "A partly filled 5f shell has several states in r²SCAN, and a calculation can end in one that is up to 0.1 eV per atom above the lowest, with another gap and another ranking of the magnetic orders.", "r²SCAN puts the filled 5f levels of plutonium too high and the empty ones too low, so the real gap may be much wider than r²SCAN's, as it was by 1.5 to 2 eV in our tests of three dioxides.", "r²SCAN can choose the wrong magnetic order, or give one to a crystal that really has none."], "caution": "The crystal's structure or ground state is in some doubt; see the notes after the results.", "structure": {"cell": {"a": 7.849, "b": 11.233, "c": 8.036}, "sites": [["La", "4a", 0, 0, 0], ["La", "8g", 0.2343, 0.2651, 0.25], ["Pu", "4b", 0, 0.5, 0], ["O", "4c", 0, 0.1344, 0.25], ["O", "4c", 0, 0.4229, 0.25], ["O", "4c", 0, 0.8714, 0.25], ["O", "16h", 0.2014, 0.3773, 0.5277]], "relaxed_in": "r²SCAN", "starting_structure": "a calculated one from the Alexandria database"}, "values": {"band_gap_eV": 2.96, "gap_type": "indirect", "least_direct_gap_eV": 3.05, "band_gap_with_spin_orbit_eV": null}, "ground_state": {"method": "r²SCAN", "program": "dft", "energy_above_hull_meV_per_atom": 0, "band_gap_eV": 1.21, "band_gap_with_spin_orbit_eV": 1.18, "magnetic_order": "antiferromagnetic"}, "notes_on_the_results": {"notes": ["HSE06 with spin–orbit coupling isn't set up here for magnets. The change that the coupling makes in r²SCAN would leave a gap of 2.92 eV, but what it does to this partly filled shell there needn't hold in HSE06.", "The remaining notes are on the crystal's structure and ground state.", "The ground state's moments on plutonium are the spins alone, without the orbital moments that spin–orbit coupling brings. The real moments on plutonium, and their order, may be quite different, or they may vanish."]}, "run_times": {"this_property": ["HSE06 single point with band energies, 2 runs (44 atoms, 12 k-points, bands at 7 k-points, spin-polarised): 53 to 58 min each on 32 vCPUs (Intel Xeon).", "PBEsol+U single point, 2 runs (44 atoms, 4 k-points, spin-polarised): 26 to 47 s each on 4 vCPUs (AMD EPYC).", "PBEsol+U search for the lowest filling of the orbitals (44 atoms, 4 k-points, spin-polarised, light settings): 4.0 min on 4 vCPUs (AMD EPYC).", "Together these used 60 vCPU-hours."]}}